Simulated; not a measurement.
{"formula": "La2Pd2Si", "space_group": "Immm", "property": "optical response and colour of a metal", "method": {"name": "r²SCAN", "program": "dft", "known_error": "In our tests on 21 metals, its reflectance near 633 nm missed the measured one by 4 percentage points in the median, but by 19 to 28 in copper, TiN and AuAl₂, and in an earlier test by 38 in VN."}, "notes": ["The spectrum is that of independent particles, without local fields or spin–orbit coupling. The free electrons' damping isn't calculated, but taken as 0.1 eV. The transitions between bands are smeared by 0.1 eV, and their lifetimes, which would smooth peaks and dips, are left out.", "A reflectance is a flat surface's at normal incidence, and the colour is that of its mirror reflection in daylight. They and ε are means over polarisations. The film is free-standing and has that mean ε, and the sunlight is AM1.5G. The sphere is far smaller than the wavelength, and a value for a range is a mean over photon energy.", "r²SCAN misplaces the f levels of La, so the transitions from or to them are unreliable.", "The lowest plasmon is taken as the first energy at which ε₁ rises through zero with an ε₂ under 2, or under 5 if that zero is sharp. The strongest peak of energy loss can lie far higher. Over 8 eV ε₁ often grazes zero, so the plasmon can be many eV wide, and another zero could have counted. Its energy hasn't been tested against measurement."], "values": {"unscreened_plasma_energy_of_free_electrons_eV": 2.7, "least_unscreened_plasma_energy_over_polarisations_eV": 2.35, "polarisation_of_plasmon_and_onset": "along a", "lowest_plasmon_eV": 12.29, "interband_onset_eV": null, "reflectance_percent": {"450 nm": 45, "550 nm": 52, "633 nm": 50, "650 nm": 50}, "permittivity_at_633_nm": {"ε1": 4.5, "ε2": 19}, "interband_ε2": {"0.5 eV": 49, "0.75 eV": 31, "1 eV": 25, "1.25 eV": 23, "1.5 eV": 24, "2 eV": 19, "3 eV": 11, "5 eV": 10}, "colour_CIELAB": {"L*": 77, "a*": -4, "b*": 6, "C*": 7}, "sunlight_absorbed_by_an_opaque_piece_percent": 48, "daylight_through_a_10_nm_film_percent": 24, "width_of_hyperbolic_range_eV": 0.0, "absorption_of_a_small_sphere_in_water_um2_per_um3": {"400 to 700 nm": 16, "700 to 1350 nm": 5.1}, "mean_interband_ε2_from_800_to_2500_nm": 28}, "structure": {"cell": {"a": 4.529, "b": 5.674, "c": 8.678}, "sites": [["La", "4i", 0, 0, 0.3006], ["Pd", "4g", 0, 0.2543, 0], ["Si", "2b", 0, 0.5, 0.5]], "relaxed_in": "r²SCAN", "starting_structure": "a calculated one from the Alexandria database"}, "ground_state": {"method": "r²SCAN", "program": "dft", "energy_above_hull_meV_per_atom": 62, "magnetic_order": "none"}, "notes_on_the_results": {"notes": ["The free electrons' plasma energy is 2.70 eV (3.0 along a, 2.3 along b and 2.7 along c). The plasmon is given for light polarised along a, where the crystal conducts best. That polarisation's ε₁ first rises through zero at 0.72 eV, but with an ε₂ of 40 that is too damped to count as a plasmon. The lowest zero that is sharp, or has little loss, is the plasmon at 12.29 eV.", "Up to 8 eV, the mean ε₂ of the transitions between bands has a local peak of 14 at 4.0 eV. For light polarised along a, the ε₂ of the transitions between bands is already over 1 at 0.3 eV, the lowest energy that is looked at, so no onset is given. A clear window, in which it stays under 1 just above the plasmon, is looked for only where the plasmon lies under 5 eV.", "At 633 nm, depending on the polarisation, it reflects 48% along a, 52% along b and 50% along c, a contrast of 4 points.", "The absorption of a small sphere of it in water has no strong, clear peak between 0.5 and 5 eV, but rises to 54 μm² per μm³ by 5 eV. The sphere's plasmon needs ε₁ near −3.5 and a small ε₂.", "From 2.20 eV to 4.26 eV, ε₁ is negative for one polarisation and positive for another, and that is the widest of several such stretches. But to count as hyperbolic it has to be larger in size than ε₂ in both, and no such range is 0.05 eV wide. Within that stretch it comes nearest at 2.84 eV, where ε is 2.2 + 9.9i along a, −3.5 + 11i along b and 3.4 + 12i along c."]}, "run_times": {"this_property": ["r²SCAN single point with independent-particle optics (5 atoms, 576 k-points, 288-point k-mesh for the optics, 100 bands, k·p interpolation between the k-points): 60 s on 4 vCPUs (AMD EPYC)."]}}